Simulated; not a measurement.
{"material": "amorphous Ca₂Ta₂O₇ on 4H-SiC", "family": "amorphous insulators on GaN and silicon carbide", "design": {"channel": "4H-SiC", "host": "Ta", "guest": "Ca", "share": 0.5, "nitrogen": 0}, "what": "one periodic stack of amorphous Ca₂Ta₂O₇ and 4H-SiC(0001), with two interfaces", "formula": "Ca18Ta18C120H24O75Si120", "method": "Quenched from the melt with the learned potential PET-MAD, and partly relaxed in r²SCAN with the channel's inner planes held. The barriers use this stack's line-up, HSE06 edges for the channel, and dielectric-dependent PBE0 edges for the vibrating glass. The channel is two mirrored halves, whose backs are capped with hydrogen and face each other across a gap.", "check_against_measurements": {"summary": "Barriers for holes were compared with 18 photoemission values from three groups, mostly of simple oxides on GaN. A change of insulator within one group's values was 0.63 eV off, against 1.03 eV for predicting no change, but among the metal oxides alone it was hardly better than predicting no change. Barriers for electrons failed the same check (1.6 eV off, no better than no change), and oxynitrides, the interface's own dipole and the other properties are unchecked.", "properties": {"barrier for holes": {"bar": "missed, with an error in a change of 0.63 eV, where 0.5 was allowed and predicting no change gives 1.03", "least_change_taken_as_resolved": "0.65 eV"}}, "failed": {"barrier for electrons": "an error in a change of 1.63 eV, against a bar of 0.50 and 1.60 for predicting no change"}}, "known_limit": "Against 12 measured cases on GaN and SiC, ten of this method's conduction edges were within about 0.8 eV, as often high as low. MgO's was about 3 eV too low, and that of an oxide of Al and Ti 1.5 eV too high. So a change in the barrier for electrons between insulators was no better than predicting none.", "caveats": ["By our own rule, a cell is partly crystallised if its cations' strongest Bragg peak is over half a perfect crystal's. Glassy ones have 0.15 to 0.4 of it, and some lie between.", "The hybrid's gaps of these glasses can miss those of real films by about 2 eV either way. Silica's is 9.9 eV against a measured 8.9 (Afanas'ev and Stesmans, 2000), and MgO's barriers on GaN are 2.3 eV for holes and 0.1 for electrons, against a measured 1.2 and 2.8 (Supardan and colleagues, 2019)."], "quench_ps": 13.8, "partly_crystallised": false, "strongest_bragg_peak_of_the_cations": 0.293, "barriers_ev": {"electrons": 0.367, "holes": 2.84}, "r2scan_gap_at_one_k_point_ev": 1.444, "largest_force_left_ev_angstrom": 0.47, "structure_from_learned_potential": {"lattice_angstrom": [[9.228, 5.328, 0.0], [-9.228, 5.328, 0.0], [0.0, 0.0, 48.091]], "sites_fractional": [["Si", 0.9975, 0.5022, 0.5691], ["Si", 0.1616, 0.8337, 0.5699], ["Si", 0.9968, 0.0053, 0.5717], ["Si", 0.1667, 0.3394, 0.5708], ["Si", 0.3331, 0.6682, 0.5705], ["Si", 0.3321, 0.1646, 0.5714], ["Si", 0.5023, 0.4994, 0.5704], ["Si", 0.6695, 0.8384, 0.5707], ["Si", 0.5019, 0.0005, 0.5712], ["Si", 0.6678, 0.3343, 0.569], ["Si", 0.8339, 0.6697, 0.5691], ["Si", 0.8324, 0.1694, 0.5696], ["C", 0.1659, 0.6682, 0.5569], ["C", 0.3322, 0.9986, 0.5574], ["C", 0.1661, 0.1701, 0.5582], ["C", 0.3353, 0.5019, 0.5574], ["C", 0.5007, 0.8333, 0.5574], ["C", 0.4994, 0.3323, 0.5571], ["C", 0.6665, 0.6692, 0.5573], ["C", 0.833, 0.0037, 0.5567], ["C", 0.6668, 0.168, 0.5565], ["C", 0.8324, 0.5023, 0.5559], ["C", 0.9984, 0.8388, 0.5569], ["C", 0.9994, 0.3357, 0.5568], ["Si", 0.1668, 0.6672, 0.5176], ["Si", 0.3331, 0.9997, 0.5181], ["Si", 0.1664, 0.1671, 0.5184], ["Si", 0.3338, 0.5002, 0.5179], ["Si", 0.5, 0.8332, 0.518], ["Si", 0.4995, 0.3328, 0.5178], ["Si", 0.6664, 0.6672, 0.5178], ["Si", 0.8333, 0.0006, 0.5177], ["Si", 0.6664, 0.1666, 0.5175], ["Si", 0.8332, 0.5003, 0.5172], ["Si", 0.9999, 0.8349, 0.5177], ["Si", 0.9999, 0.3335, 0.5176], ["C", 0.1667, 0.5, 0.5045], ["C", 0.3333, 0.8333, 0.5045], ["C", 0.1667, 1.0, 0.5045], ["C", 0.3333, 0.3333, 0.5045], ["C", 0.5, 0.6667, 0.5045], ["C", 0.5, 0.1667, 0.5045], ["C", 0.6667, 0.5, 0.5045], ["C", 0.8333, 0.8333, 0.5045], ["C", 0.6667, 1.0, 0.5045], ["C", 0.8333, 0.3333, 0.5045], ["C", 0.0, 0.6667, 0.5045], ["C", 0.0, 0.1667, 0.5045], ["Si", 0.1667, 0.5, 0.4651], ["Si", 0.3333, 0.8333, 0.4651], ["Si", 0.1667, 1.0, 0.4651], ["Si", 0.3333, 0.3333, 0.4651], ["Si", 0.5, 0.6667, 0.4651], ["Si", 0.5, 0.1667, 0.4651], ["Si", 0.6667, 0.5, 0.4651], ["Si", 0.8333, 0.8333, 0.4651], ["Si", 0.6667, 1.0, 0.4651], ["Si", 0.8333, 0.3333, 0.4651], ["Si", 0.0, 0.6667, 0.4651], ["Si", 0.0, 0.1667, 0.4651], ["C", 0.1667, 0.6667, 0.452], ["C", 0.3333, 0.0, 0.452], ["C", 0.1667, 0.1667, 0.452], ["C", 0.3333, 0.5, 0.452], ["C", 0.5, 0.8333, 0.452], ["C", 0.5, 0.3333, 0.452], ["C", 0.6667, 0.6667, 0.452], ["C", 0.8333, 0.0, 0.452], ["C", 0.6667, 0.1667, 0.452], ["C", 0.8333, 0.5, 0.452], ["C", 0.0, 0.8333, 0.452], ["C", 0.0, 0.3333, 0.452], ["Si", 0.1667, 0.6667, 0.4128], ["Si", 0.3333, 0.0, 0.4128], ["Si", 0.1667, 0.1667, 0.4128], ["Si", 0.3333, 0.5, 0.4128], ["Si", 0.5, 0.8333, 0.4128], ["Si", 0.5, 0.3333, 0.4128], ["Si", 0.6667, 0.6667, 0.4128], ["Si", 0.8333, 0.0, 0.4128], ["Si", 0.6667, 0.1667, 0.4128], ["Si", 0.8333, 0.5, 0.4128], ["Si", 0.0, 0.8333, 0.4128], ["Si", 0.0, 0.3333, 0.4128], ["C", 1.0, 0.5, 0.3998], ["C", 0.1667, 0.8333, 0.3998], ["C", 0.0, 0.0, 0.3998], ["C", 0.1667, 0.3333, 0.3998], ["C", 0.3333, 0.6667, 0.3998], ["C", 0.3333, 0.1667, 0.3998], ["C", 0.5, 0.5, 0.3998], ["C", 0.6667, 0.8333, 0.3998], ["C", 0.5, 1.0, 0.3998], ["C", 0.6667, 0.3333, 0.3998], ["C", 0.8333, 0.6667, 0.3998], ["C", 0.8333, 0.1667, 0.3998], ["Si", 1.0, 0.5, 0.3604], ["Si", 0.1667, 0.8333, 0.3604], ["Si", 0.0, 0.0, 0.3604], ["Si", 0.1667, 0.3333, 0.3604], ["Si", 0.3333, 0.6667, 0.3604], ["Si", 0.3333, 0.1667, 0.3604], ["Si", 0.5, 0.5, 0.3604], ["Si", 0.6667, 0.8333, 0.3604], ["Si", 0.5, 1.0, 0.3604], ["Si", 0.6667, 0.3333, 0.3604], ["Si", 0.8333, 0.6667, 0.3604], ["Si", 0.8333, 0.1667, 0.3604], ["C", 0.1667, 0.6667, 0.3473], ["C", 0.3333, 0.0, 0.3473], ["C", 0.1667, 0.1667, 0.3473], ["C", 0.3333, 0.5, 0.3473], ["C", 0.5, 0.8333, 0.3473], ["C", 0.5, 0.3333, 0.3473], ["C", 0.6667, 0.6667, 0.3473], ["C", 0.8333, 0.0, 0.3473], ["C", 0.6667, 0.1667, 0.3473], ["C", 0.8333, 0.5, 0.3473], ["C", 0.0, 0.8333, 0.3473], ["C", 0.0, 0.3333, 0.3473], ["H", 0.1667, 0.6667, 0.3251], ["H", 0.3333, 0.0, 0.3251], ["H", 0.1667, 0.1667, 0.3251], ["H", 0.3333, 0.5, 0.3251], ["H", 0.5, 0.8333, 0.3251], ["H", 0.5, 0.3333, 0.3251], ["H", 0.6667, 0.6667, 0.3251], ["H", 0.8333, 0.0, 0.3251], ["H", 0.6667, 0.1667, 0.3251], ["H", 0.8333, 0.5, 0.3251], ["H", 0.0, 0.8333, 0.3251], ["H", 0.0, 0.3333, 0.3251], ["Si", 0.0005, 0.5048, 0.999], ["Si", 0.1652, 0.8322, 0.0003], ["Si", 0.9976, 0.9987, 0.0019], ["Si", 0.1649, 0.3312, 0.9979], ["Si", 0.3283, 0.669, 0.9982], ["Si", 0.3279, 0.162, 0.9973], ["Si", 0.499, 0.5015, 0.007], ["Si", 0.6703, 0.8401, 0.9993], ["Si", 0.5014, 0.0002, 0.9987], ["Si", 0.6693, 0.339, 0.9984], ["Si", 0.8354, 0.67, 0.9989], ["Si", 0.8353, 0.1731, 0.0011], ["C", 0.1663, 0.6674, 0.0135], ["C", 0.3339, 0.0007, 0.0123], ["C", 0.1668, 0.1668, 0.0127], ["C", 0.3312, 0.502, 0.0119], ["C", 0.4995, 0.8322, 0.012], ["C", 0.4971, 0.3319, 0.0119], ["C", 0.6669, 0.6702, 0.0126], ["C", 0.8328, 0.0035, 0.014], ["C", 0.6663, 0.1702, 0.0125], ["C", 0.8334, 0.5024, 0.0127], ["C", 0.9998, 0.8336, 0.0138], ["C", 0.0025, 0.3381, 0.0126], ["Si", 0.1666, 0.667, 0.0523], ["Si", 0.3332, 0.0001, 0.0517], ["Si", 0.1668, 0.1665, 0.0519], ["Si", 0.3321, 0.5005, 0.0525], ["Si", 0.4996, 0.8333, 0.0517], ["Si", 0.4993, 0.3319, 0.0524], ["Si", 0.6674, 0.668, 0.0527], ["Si", 0.833, 0.0008, 0.0527], ["Si", 0.6667, 0.1675, 0.0519], ["Si", 0.834, 0.5003, 0.0518], ["Si", 0.0004, 0.8331, 0.0525], ["Si", 0.0004, 0.3342, 0.0519], ["C", 0.1667, 0.5, 0.0653], ["C", 0.3333, 0.8333, 0.0653], ["C", 0.1667, 1.0, 0.0653], ["C", 0.3333, 0.3333, 0.0653], ["C", 0.5, 0.6667, 0.0653], ["C", 0.5, 0.1667, 0.0653], ["C", 0.6667, 0.5, 0.0653], ["C", 0.8333, 0.8333, 0.0653], ["C", 0.6667, 1.0, 0.0653], ["C", 0.8333, 0.3333, 0.0653], ["C", 0.0, 0.6667, 0.0653], ["C", 0.0, 0.1667, 0.0653], ["Si", 0.1667, 0.5, 0.1047], ["Si", 0.3333, 0.8333, 0.1047], ["Si", 0.1667, 1.0, 0.1047], ["Si", 0.3333, 0.3333, 0.1047], ["Si", 0.5, 0.6667, 0.1047], ["Si", 0.5, 0.1667, 0.1047], ["Si", 0.6667, 0.5, 0.1047], ["Si", 0.8333, 0.8333, 0.1047], ["Si", 0.6667, 1.0, 0.1047], ["Si", 0.8333, 0.3333, 0.1047], ["Si", 0.0, 0.6667, 0.1047], ["Si", 0.0, 0.1667, 0.1047], ["C", 0.1667, 0.6667, 0.1178], ["C", 0.3333, 0.0, 0.1178], ["C", 0.1667, 0.1667, 0.1178], ["C", 0.3333, 0.5, 0.1178], ["C", 0.5, 0.8333, 0.1178], ["C", 0.5, 0.3333, 0.1178], ["C", 0.6667, 0.6667, 0.1178], ["C", 0.8333, 0.0, 0.1178], ["C", 0.6667, 0.1667, 0.1178], ["C", 0.8333, 0.5, 0.1178], ["C", 0.0, 0.8333, 0.1178], ["C", 0.0, 0.3333, 0.1178], ["Si", 0.1667, 0.6667, 0.1571], ["Si", 0.3333, 0.0, 0.1571], ["Si", 0.1667, 0.1667, 0.1571], ["Si", 0.3333, 0.5, 0.1571], ["Si", 0.5, 0.8333, 0.1571], ["Si", 0.5, 0.3333, 0.1571], ["Si", 0.6667, 0.6667, 0.1571], ["Si", 0.8333, 0.0, 0.1571], ["Si", 0.6667, 0.1667, 0.1571], ["Si", 0.8333, 0.5, 0.1571], ["Si", 0.0, 0.8333, 0.1571], ["Si", 0.0, 0.3333, 0.1571], ["C", 1.0, 0.5, 0.17], ["C", 0.1667, 0.8333, 0.17], ["C", 0.0, 0.0, 0.17], ["C", 0.1667, 0.3333, 0.17], ["C", 0.3333, 0.6667, 0.17], ["C", 0.3333, 0.1667, 0.17], ["C", 0.5, 0.5, 0.17], ["C", 0.6667, 0.8333, 0.17], ["C", 0.5, 1.0, 0.17], ["C", 0.6667, 0.3333, 0.17], ["C", 0.8333, 0.6667, 0.17], ["C", 0.8333, 0.1667, 0.17], ["Si", 1.0, 0.5, 0.2094], ["Si", 0.1667, 0.8333, 0.2094], ["Si", 0.0, 0.0, 0.2094], ["Si", 0.1667, 0.3333, 0.2094], ["Si", 0.3333, 0.6667, 0.2094], ["Si", 0.3333, 0.1667, 0.2094], ["Si", 0.5, 0.5, 0.2094], ["Si", 0.6667, 0.8333, 0.2094], ["Si", 0.5, 1.0, 0.2094], ["Si", 0.6667, 0.3333, 0.2094], ["Si", 0.8333, 0.6667, 0.2094], ["Si", 0.8333, 0.1667, 0.2094], ["C", 0.1667, 0.6667, 0.2225], ["C", 0.3333, 0.0, 0.2225], ["C", 0.1667, 0.1667, 0.2225], ["C", 0.3333, 0.5, 0.2225], ["C", 0.5, 0.8333, 0.2225], ["C", 0.5, 0.3333, 0.2225], ["C", 0.6667, 0.6667, 0.2225], ["C", 0.8333, 0.0, 0.2225], ["C", 0.6667, 0.1667, 0.2225], ["C", 0.8333, 0.5, 0.2225], ["C", 0.0, 0.8333, 0.2225], ["C", 0.0, 0.3333, 0.2225], ["H", 0.1667, 0.6667, 0.2448], ["H", 0.3333, 0.0, 0.2448], ["H", 0.1667, 0.1667, 0.2448], ["H", 0.3333, 0.5, 0.2448], ["H", 0.5, 0.8333, 0.2448], ["H", 0.5, 0.3333, 0.2448], ["H", 0.6667, 0.6667, 0.2448], ["H", 0.8333, 0.0, 0.2448], ["H", 0.6667, 0.1667, 0.2448], ["H", 0.8333, 0.5, 0.2448], ["H", 0.0, 0.8333, 0.2448], ["H", 0.0, 0.3333, 0.2448], ["Ta", 0.3009, 0.1962, 0.7795], ["Ca", 0.2276, 0.9824, 0.8411], ["O", 0.681, 0.3392, 0.6032], ["O", 0.9826, 0.9146, 0.86], ["O", 0.6921, 0.8624, 0.9653], ["O", 0.9284, 0.9808, 0.716], ["O", 0.3269, 0.4688, 0.8708], ["O", 0.3247, 0.6574, 0.6045], ["O", 0.8282, 0.68, 0.9663], ["O", 0.7202, 0.9944, 0.9164], ["O", 0.5262, 0.7451, 0.8852], ["Ca", 0.5016, 0.8221, 0.9354], ["O", 0.301, 0.8261, 0.9192], ["Ta", 0.8303, 0.2204, 0.8185], ["O", 0.1817, 0.6001, 0.8315], ["O", 0.5839, 0.0416, 0.7243], ["Ca", 0.5143, 0.1631, 0.9392], ["O", 0.4299, 0.1251, 0.865], ["O", 0.529, 0.8919, 0.7761], ["O", 0.3, 0.5211, 0.655], ["O", 0.3231, 0.1484, 0.9634], ["O", 0.9601, 0.2438, 0.7331], ["Ta", 0.5224, 0.5665, 0.8833], ["O", 0.4875, 0.4938, 0.9184], ["O", 0.3284, 0.1553, 0.6048], ["O", 0.2427, 0.0392, 0.6658], ["O", 0.7017, 0.872, 0.6593], ["Ca", 0.1987, 0.2083, 0.6349], ["O", 0.9811, 0.0656, 0.6593], ["O", 0.7491, 0.6815, 0.8871], ["Ca", 0.9652, 0.0021, 0.8123], ["O", 0.5107, 0.9966, 0.9654], ["O", 0.1458, 0.6751, 0.6458], ["O", 0.1529, 0.5339, 0.9131], ["O", 0.1517, 0.7952, 0.8682], ["O", 0.8301, 0.1719, 0.6043], ["O", 0.7576, 0.1255, 0.6533], ["O", 0.7879, 0.0438, 0.8351], ["Ta", 0.8581, 0.0399, 0.9441], ["Ta", 0.9805, 0.683, 0.6313], ["Ca", 0.7702, 0.9239, 0.8761], ["O", 0.8439, 0.6696, 0.6029], ["O", 0.9903, 0.3686, 0.6484], ["Ta", 0.7986, 0.3003, 0.6336], ["O", 0.1394, 0.8224, 0.6039], ["Ca", 0.28, 0.6792, 0.8762], ["O", 0.5598, 0.4221, 0.7146], ["O", 0.6863, 0.8531, 0.6047], ["O", 0.0987, 0.8591, 0.7128], ["O", 0.2354, 0.1748, 0.8158], ["Ca", 0.3393, 0.9771, 0.6301], ["Ta", 0.613, 0.4641, 0.7499], ["O", 0.0095, 0.5236, 0.9652], ["Ta", 0.1683, 0.5154, 0.6316], ["Ca", 0.2126, 0.3626, 0.9217], ["O", 0.5708, 0.4475, 0.8544], ["Ca", 0.2556, 0.4309, 0.8253], ["O", 0.983, 0.0171, 0.6056], ["O", 0.7608, 0.7991, 0.7975], ["O", 0.742, 0.1572, 0.7833], ["O", 0.1566, 0.821, 0.9664], ["Ta", 0.5648, 0.0827, 0.7597], ["O", 0.8086, 0.5823, 0.7582], ["O", 0.1649, 0.3588, 0.6047], ["Ca", 0.7473, 0.5357, 0.9325], ["O", 0.4927, 0.3657, 0.7845], ["Ta", 0.0699, 0.1538, 0.7348], ["O", 0.4196, 0.3346, 0.6528], ["Ta", 0.5999, 0.2936, 0.8674], ["O", 0.4725, 0.6214, 0.8122], ["O", 0.0871, 0.6173, 0.774], ["O", 0.9831, 0.9911, 0.968], ["O", 0.8698, 0.4299, 0.8059], ["O", 0.072, 0.8125, 0.8079], ["Ca", 0.4364, 0.2225, 0.689], ["O", 0.02, 0.2721, 0.8129], ["O", 0.2453, 0.306, 0.7579], ["O", 0.8374, 0.4981, 0.645], ["O", 0.9943, 0.698, 0.9146], ["O", 0.6438, 0.3245, 0.9042], ["Ta", 0.5773, 0.7451, 0.7843], ["O", 0.6633, 0.3466, 0.965], ["Ca", 0.5226, 0.6793, 0.6369], ["Ta", 0.1443, 0.6671, 0.9373], ["O", 0.9733, 0.8045, 0.658], ["O", 0.0872, 0.0414, 0.7672], ["O", 0.6585, 0.593, 0.654], ["O", 0.6443, 0.2891, 0.7529], ["O", 0.5119, 0.0007, 0.6041], ["Ta", 0.8221, 0.0036, 0.6336], ["O", 0.311, 0.6681, 0.9643], ["O", 0.6232, 0.2649, 0.654], ["O", 0.8461, 0.1773, 0.9665], ["O", 0.3778, 0.0696, 0.7688], ["O", 0.1717, 0.3318, 0.9651], ["Ta", 0.9568, 0.7378, 0.8747], ["O", 0.0142, 0.101, 0.919], ["O", 0.5609, 0.6198, 0.7557], ["O", 0.1933, 0.1703, 0.7057], ["O", 0.5173, 0.4972, 0.6043], ["Ca", 0.0367, 0.7994, 0.7567], ["Ta", 0.5961, 0.4282, 0.6356], ["Ca", 0.7663, 0.0393, 0.6965], ["O", 0.7413, 0.2679, 0.8498], ["Ca", 0.7061, 0.5578, 0.8143], ["O", 0.9916, 0.5026, 0.6032], ["Ta", 0.0682, 0.9598, 0.6857], ["Ca", 0.13, 0.9709, 0.9381], ["O", 0.8903, 0.6051, 0.8453], ["Ta", 0.0455, 0.6209, 0.8113], ["Ca", 0.8983, 0.4018, 0.7576]]}, "structure_after_r2scan": {"lattice_angstrom": [[9.228, 5.328, 0.0], [-9.228, 5.328, 0.0], [0.0, 0.0, 48.091]], "sites_fractional": [["Si", 0.9982, 0.5006, 0.5689], ["Si", 0.1617, 0.8314, 0.57], ["Si", 0.9971, 0.0031, 0.5712], ["Si", 0.1666, 0.3368, 0.5703], ["Si", 0.3331, 0.6659, 0.5702], ["Si", 0.3318, 0.1626, 0.5711], ["Si", 0.5023, 0.4967, 0.5701], ["Si", 0.6692, 0.836, 0.5699], ["Si", 0.5021, 0.9987, 0.571], ["Si", 0.6682, 0.3321, 0.5688], ["Si", 0.834, 0.6674, 0.5693], ["Si", 0.8323, 0.1671, 0.5691], ["C", 0.1663, 0.6668, 0.5569], ["C", 0.3321, 0.9968, 0.5576], ["C", 0.166, 0.168, 0.5581], ["C", 0.3356, 0.5, 0.5573], ["C", 0.5003, 0.8316, 0.5573], ["C", 0.4996, 0.3301, 0.5571], ["C", 0.6667, 0.667, 0.5574], ["C", 0.8332, 0.0017, 0.5566], ["C", 0.6668, 0.1661, 0.5564], ["C", 0.8327, 0.5006, 0.5561], ["C", 0.9986, 0.8366, 0.5571], ["C", 0.9993, 0.3339, 0.5568], ["Si", 0.1669, 0.667, 0.5176], ["Si", 0.333, 0.9991, 0.5181], ["Si", 0.1664, 0.1667, 0.5182], ["Si", 0.334, 0.4999, 0.5179], ["Si", 0.4998, 0.8328, 0.5179], ["Si", 0.4996, 0.3323, 0.5178], ["Si", 0.6665, 0.6667, 0.5178], ["Si", 0.8334, 0.0003, 0.5175], ["Si", 0.6664, 0.1663, 0.5175], ["Si", 0.8332, 0.5001, 0.5172], ["Si", 0.9999, 0.8345, 0.5178], ["Si", 0.9997, 0.3332, 0.5175], ["C", 0.1667, 0.5, 0.5045], ["C", 0.3333, 0.8333, 0.5045], ["C", 0.1667, 1.0, 0.5045], ["C", 0.3333, 0.3333, 0.5045], ["C", 0.5, 0.6667, 0.5045], ["C", 0.5, 0.1667, 0.5045], ["C", 0.6667, 0.5, 0.5045], ["C", 0.8333, 0.8333, 0.5045], ["C", 0.6667, 1.0, 0.5045], ["C", 0.8333, 0.3333, 0.5045], ["C", 0.0, 0.6667, 0.5045], ["C", 0.0, 0.1667, 0.5045], ["Si", 0.1667, 0.5, 0.4651], ["Si", 0.3333, 0.8333, 0.4651], ["Si", 0.1667, 1.0, 0.4651], ["Si", 0.3333, 0.3333, 0.4651], ["Si", 0.5, 0.6667, 0.4651], ["Si", 0.5, 0.1667, 0.4651], ["Si", 0.6667, 0.5, 0.4651], ["Si", 0.8333, 0.8333, 0.4651], ["Si", 0.6667, 1.0, 0.4651], ["Si", 0.8333, 0.3333, 0.4651], ["Si", 0.0, 0.6667, 0.4651], ["Si", 0.0, 0.1667, 0.4651], ["C", 0.1667, 0.6667, 0.452], ["C", 0.3333, 0.0, 0.452], ["C", 0.1667, 0.1667, 0.452], ["C", 0.3333, 0.5, 0.452], ["C", 0.5, 0.8333, 0.452], ["C", 0.5, 0.3333, 0.452], ["C", 0.6667, 0.6667, 0.452], ["C", 0.8333, 0.0, 0.452], ["C", 0.6667, 0.1667, 0.452], ["C", 0.8333, 0.5, 0.452], ["C", 0.0, 0.8333, 0.452], ["C", 0.0, 0.3333, 0.452], ["Si", 0.1667, 0.6667, 0.4128], ["Si", 0.3333, 0.0, 0.4128], ["Si", 0.1667, 0.1667, 0.4128], ["Si", 0.3333, 0.5, 0.4128], ["Si", 0.5, 0.8333, 0.4128], ["Si", 0.5, 0.3333, 0.4128], ["Si", 0.6667, 0.6667, 0.4128], ["Si", 0.8333, 0.0, 0.4128], ["Si", 0.6667, 0.1667, 0.4128], ["Si", 0.8333, 0.5, 0.4128], ["Si", 0.0, 0.8333, 0.4128], ["Si", 0.0, 0.3333, 0.4128], ["C", 1.0, 0.5, 0.3998], ["C", 0.1667, 0.8333, 0.3998], ["C", 0.0, 0.0, 0.3998], ["C", 0.1667, 0.3333, 0.3998], ["C", 0.3333, 0.6667, 0.3998], ["C", 0.3333, 0.1667, 0.3998], ["C", 0.5, 0.5, 0.3998], ["C", 0.6667, 0.8333, 0.3998], ["C", 0.5, 1.0, 0.3998], ["C", 0.6667, 0.3333, 0.3998], ["C", 0.8333, 0.6667, 0.3998], ["C", 0.8333, 0.1667, 0.3998], ["Si", 1.0, 0.5, 0.3604], ["Si", 0.1667, 0.8333, 0.3604], ["Si", 0.0, 0.0, 0.3604], ["Si", 0.1667, 0.3333, 0.3604], ["Si", 0.3333, 0.6667, 0.3604], ["Si", 0.3333, 0.1667, 0.3604], ["Si", 0.5, 0.5, 0.3604], ["Si", 0.6667, 0.8333, 0.3604], ["Si", 0.5, 1.0, 0.3604], ["Si", 0.6667, 0.3333, 0.3604], ["Si", 0.8333, 0.6667, 0.3604], ["Si", 0.8333, 0.1667, 0.3604], ["C", 0.1667, 0.6667, 0.3473], ["C", 0.3333, 0.0, 0.3473], ["C", 0.1667, 0.1667, 0.3473], ["C", 0.3333, 0.5, 0.3473], ["C", 0.5, 0.8333, 0.3473], ["C", 0.5, 0.3333, 0.3473], ["C", 0.6667, 0.6667, 0.3473], ["C", 0.8333, 0.0, 0.3473], ["C", 0.6667, 0.1667, 0.3473], ["C", 0.8333, 0.5, 0.3473], ["C", 0.0, 0.8333, 0.3473], ["C", 0.0, 0.3333, 0.3473], ["H", 0.1667, 0.6667, 0.3251], ["H", 0.3333, 0.0, 0.3251], ["H", 0.1667, 0.1667, 0.3251], ["H", 0.3333, 0.5, 0.3251], ["H", 0.5, 0.8333, 0.3251], ["H", 0.5, 0.3333, 0.3251], ["H", 0.6667, 0.6667, 0.3251], ["H", 0.8333, 0.0, 0.3251], ["H", 0.6667, 0.1667, 0.3251], ["H", 0.8333, 0.5, 0.3251], ["H", 0.0, 0.8333, 0.3251], ["H", 0.0, 0.3333, 0.3251], ["Si", 0.9989, 0.5017, 0.999], ["Si", 0.1666, 0.8296, 0.9998], ["Si", 0.9982, 0.997, 0.0022], ["Si", 0.1649, 0.3299, 0.9984], ["Si", 0.3302, 0.6666, 0.9994], ["Si", 0.3261, 0.1597, 0.9973], ["Si", 0.4995, 0.4998, 0.0067], ["Si", 0.6712, 0.839, 0.9999], ["Si", 0.5011, 0.9994, 0.9982], ["Si", 0.6671, 0.3338, 0.9994], ["Si", 0.8343, 0.6679, 0.9987], ["Si", 0.8353, 0.1714, 0.001], ["C", 0.166, 0.6648, 0.0133], ["C", 0.3338, 0.9989, 0.012], ["C", 0.1661, 0.1654, 0.0128], ["C", 0.3319, 0.5, 0.0123], ["C", 0.5, 0.832, 0.0119], ["C", 0.4959, 0.3298, 0.0119], ["C", 0.6671, 0.6689, 0.0126], ["C", 0.8338, 0.0028, 0.014], ["C", 0.6662, 0.1668, 0.0127], ["C", 0.8325, 0.5004, 0.0127], ["C", 0.0007, 0.8316, 0.0134], ["C", 0.0018, 0.3364, 0.0126], ["Si", 0.1664, 0.6665, 0.0522], ["Si", 0.333, 0.9997, 0.0515], ["Si", 0.1667, 0.1661, 0.052], ["Si", 0.3324, 0.5, 0.0527], ["Si", 0.4998, 0.8334, 0.0518], ["Si", 0.4988, 0.3316, 0.0525], ["Si", 0.6672, 0.6675, 0.0528], ["Si", 0.8331, 0.0009, 0.0528], ["Si", 0.6668, 0.1666, 0.052], ["Si", 0.8339, 0.5001, 0.0519], ["Si", 0.0007, 0.8326, 0.0523], ["Si", 0.0001, 0.3339, 0.052], ["C", 0.1667, 0.5, 0.0653], ["C", 0.3333, 0.8333, 0.0653], ["C", 0.1667, 1.0, 0.0653], ["C", 0.3333, 0.3333, 0.0653], ["C", 0.5, 0.6667, 0.0653], ["C", 0.5, 0.1667, 0.0653], ["C", 0.6667, 0.5, 0.0653], ["C", 0.8333, 0.8333, 0.0653], ["C", 0.6667, 1.0, 0.0653], ["C", 0.8333, 0.3333, 0.0653], ["C", 0.0, 0.6667, 0.0653], ["C", 0.0, 0.1667, 0.0653], ["Si", 0.1667, 0.5, 0.1047], ["Si", 0.3333, 0.8333, 0.1047], ["Si", 0.1667, 1.0, 0.1047], ["Si", 0.3333, 0.3333, 0.1047], ["Si", 0.5, 0.6667, 0.1047], ["Si", 0.5, 0.1667, 0.1047], ["Si", 0.6667, 0.5, 0.1047], ["Si", 0.8333, 0.8333, 0.1047], ["Si", 0.6667, 1.0, 0.1047], ["Si", 0.8333, 0.3333, 0.1047], ["Si", 0.0, 0.6667, 0.1047], ["Si", 0.0, 0.1667, 0.1047], ["C", 0.1667, 0.6667, 0.1178], ["C", 0.3333, 0.0, 0.1178], ["C", 0.1667, 0.1667, 0.1178], ["C", 0.3333, 0.5, 0.1178], ["C", 0.5, 0.8333, 0.1178], ["C", 0.5, 0.3333, 0.1178], ["C", 0.6667, 0.6667, 0.1178], ["C", 0.8333, 0.0, 0.1178], ["C", 0.6667, 0.1667, 0.1178], ["C", 0.8333, 0.5, 0.1178], ["C", 0.0, 0.8333, 0.1178], ["C", 0.0, 0.3333, 0.1178], ["Si", 0.1667, 0.6667, 0.1571], ["Si", 0.3333, 0.0, 0.1571], ["Si", 0.1667, 0.1667, 0.1571], ["Si", 0.3333, 0.5, 0.1571], ["Si", 0.5, 0.8333, 0.1571], ["Si", 0.5, 0.3333, 0.1571], ["Si", 0.6667, 0.6667, 0.1571], ["Si", 0.8333, 0.0, 0.1571], ["Si", 0.6667, 0.1667, 0.1571], ["Si", 0.8333, 0.5, 0.1571], ["Si", 0.0, 0.8333, 0.1571], ["Si", 0.0, 0.3333, 0.1571], ["C", 1.0, 0.5, 0.17], ["C", 0.1667, 0.8333, 0.17], ["C", 0.0, 0.0, 0.17], ["C", 0.1667, 0.3333, 0.17], ["C", 0.3333, 0.6667, 0.17], ["C", 0.3333, 0.1667, 0.17], ["C", 0.5, 0.5, 0.17], ["C", 0.6667, 0.8333, 0.17], ["C", 0.5, 1.0, 0.17], ["C", 0.6667, 0.3333, 0.17], ["C", 0.8333, 0.6667, 0.17], ["C", 0.8333, 0.1667, 0.17], ["Si", 1.0, 0.5, 0.2094], ["Si", 0.1667, 0.8333, 0.2094], ["Si", 0.0, 0.0, 0.2094], ["Si", 0.1667, 0.3333, 0.2094], ["Si", 0.3333, 0.6667, 0.2094], ["Si", 0.3333, 0.1667, 0.2094], ["Si", 0.5, 0.5, 0.2094], ["Si", 0.6667, 0.8333, 0.2094], ["Si", 0.5, 1.0, 0.2094], ["Si", 0.6667, 0.3333, 0.2094], ["Si", 0.8333, 0.6667, 0.2094], ["Si", 0.8333, 0.1667, 0.2094], ["C", 0.1667, 0.6667, 0.2225], ["C", 0.3333, 0.0, 0.2225], ["C", 0.1667, 0.1667, 0.2225], ["C", 0.3333, 0.5, 0.2225], ["C", 0.5, 0.8333, 0.2225], ["C", 0.5, 0.3333, 0.2225], ["C", 0.6667, 0.6667, 0.2225], ["C", 0.8333, 0.0, 0.2225], ["C", 0.6667, 0.1667, 0.2225], ["C", 0.8333, 0.5, 0.2225], ["C", 0.0, 0.8333, 0.2225], ["C", 0.0, 0.3333, 0.2225], ["H", 0.1667, 0.6667, 0.2448], ["H", 0.3333, 0.0, 0.2448], ["H", 0.1667, 0.1667, 0.2448], ["H", 0.3333, 0.5, 0.2448], ["H", 0.5, 0.8333, 0.2448], ["H", 0.5, 0.3333, 0.2448], ["H", 0.6667, 0.6667, 0.2448], ["H", 0.8333, 0.0, 0.2448], ["H", 0.6667, 0.1667, 0.2448], ["H", 0.8333, 0.5, 0.2448], ["H", 0.0, 0.8333, 0.2448], ["H", 0.0, 0.3333, 0.2448], ["Ta", 0.3212, 0.136, 0.7843], ["Ca", 0.2504, 0.9613, 0.8498], ["O", 0.681, 0.334, 0.6032], ["O", 0.0095, 0.8939, 0.8666], ["O", 0.6954, 0.8618, 0.9657], ["O", 0.9401, 0.9985, 0.7198], ["O", 0.3372, 0.4407, 0.8724], ["O", 0.324, 0.6528, 0.6044], ["O", 0.827, 0.6751, 0.9659], ["O", 0.7276, 0.9826, 0.916], ["O", 0.5346, 0.7074, 0.8909], ["Ca", 0.513, 0.8238, 0.9359], ["O", 0.3108, 0.803, 0.9172], ["Ta", 0.8521, 0.1884, 0.8217], ["O", 0.2158, 0.5781, 0.8299], ["O", 0.6101, 0.9991, 0.7297], ["Ca", 0.5075, 0.164, 0.9382], ["O", 0.4322, 0.0998, 0.8819], ["O", 0.5581, 0.8579, 0.7826], ["O", 0.2998, 0.5109, 0.6543], ["O", 0.3163, 0.1437, 0.9633], ["O", 0.0481, 0.2761, 0.7464], ["Ta", 0.5321, 0.5296, 0.8854], ["O", 0.4911, 0.4361, 0.9183], ["O", 0.3262, 0.1524, 0.6047], ["O", 0.2509, 0.0211, 0.6689], ["O", 0.7007, 0.8584, 0.6577], ["Ca", 0.1953, 0.2045, 0.6345], ["O", 0.9782, 0.0482, 0.6605], ["O", 0.7584, 0.6504, 0.886], ["Ca", 0.9963, 0.9816, 0.8167], ["O", 0.5086, 0.997, 0.9647], ["O", 0.1442, 0.6647, 0.6462], ["O", 0.1596, 0.5118, 0.9152], ["O", 0.1513, 0.7382, 0.866], ["O", 0.8295, 0.1661, 0.6042], ["O", 0.7592, 0.1146, 0.6534], ["O", 0.8012, 0.0036, 0.8372], ["Ta", 0.8611, 0.0374, 0.9448], ["Ta", 0.9815, 0.6756, 0.6312], ["Ca", 0.7769, 0.8905, 0.8784], ["O", 0.8437, 0.6657, 0.6033], ["O", 0.9895, 0.3592, 0.6479], ["Ta", 0.7969, 0.2906, 0.6337], ["O", 0.14, 0.8187, 0.6043], ["Ca", 0.2935, 0.643, 0.8772], ["O", 0.592, 0.4082, 0.7181], ["O", 0.6863, 0.8497, 0.6042], ["O", 0.0822, 0.8562, 0.7172], ["O", 0.2528, 0.1329, 0.8206], ["Ca", 0.3428, 0.9785, 0.6297], ["Ta", 0.5925, 0.4076, 0.7549], ["O", 0.0031, 0.5168, 0.9648], ["Ta", 0.1685, 0.5089, 0.631], ["Ca", 0.2198, 0.3358, 0.9228], ["O", 0.5762, 0.4002, 0.8588], ["Ca", 0.2854, 0.4001, 0.8266], ["O", 0.9833, 0.0142, 0.6056], ["O", 0.8111, 0.788, 0.7929], ["O", 0.7737, 0.1324, 0.7855], ["O", 0.1635, 0.8139, 0.9658], ["Ta", 0.5877, 0.0414, 0.7644], ["O", 0.7844, 0.5263, 0.7671], ["O", 0.1638, 0.353, 0.6044], ["Ca", 0.7958, 0.5092, 0.9375], ["O", 0.4995, 0.3132, 0.7944], ["Ta", 0.1047, 0.1462, 0.7378], ["O", 0.4168, 0.3207, 0.6522], ["Ta", 0.6103, 0.2537, 0.873], ["O", 0.5437, 0.6065, 0.822], ["O", 0.0757, 0.6039, 0.7783], ["O", 0.9835, 0.9866, 0.9682], ["O", 0.9096, 0.3968, 0.8123], ["O", 0.1057, 0.8077, 0.8132], ["Ca", 0.4367, 0.2275, 0.69], ["O", 0.0436, 0.2335, 0.8203], ["O", 0.3343, 0.2544, 0.7533], ["O", 0.8358, 0.4893, 0.6446], ["O", 0.0101, 0.684, 0.9153], ["O", 0.6998, 0.3121, 0.9063], ["Ta", 0.6148, 0.7188, 0.7901], ["O", 0.6581, 0.3322, 0.9661], ["Ca", 0.522, 0.6701, 0.6352], ["Ta", 0.1645, 0.6547, 0.9382], ["O", 0.979, 0.7954, 0.6594], ["O", 0.1113, 0.0309, 0.7712], ["O", 0.654, 0.5803, 0.6542], ["O", 0.6378, 0.2403, 0.7568], ["O", 0.5131, 0.999, 0.6041], ["Ta", 0.8222, 0.9955, 0.6324], ["O", 0.3174, 0.6628, 0.9649], ["O", 0.6219, 0.2554, 0.6541], ["O", 0.8458, 0.1754, 0.9661], ["O", 0.3965, 0.0107, 0.7767], ["O", 0.1714, 0.3316, 0.9655], ["Ta", 0.965, 0.7064, 0.8764], ["O", 0.0183, 0.0933, 0.9197], ["O", 0.5536, 0.5714, 0.7639], ["O", 0.2007, 0.1694, 0.7038], ["O", 0.5169, 0.4912, 0.6043], ["Ca", 0.003, 0.7656, 0.7614], ["Ta", 0.5948, 0.4184, 0.6351], ["Ca", 0.7651, 0.006, 0.6945], ["O", 0.7144, 0.2043, 0.8483], ["Ca", 0.7023, 0.4981, 0.8171], ["O", 0.9943, 0.5017, 0.6032], ["Ta", 0.0737, 0.9536, 0.6863], ["Ca", 0.1228, 0.9556, 0.9386], ["O", 0.8981, 0.581, 0.8446], ["Ta", 0.0687, 0.6092, 0.8168], ["Ca", 0.9112, 0.3801, 0.7633]]}, "definitions": "The barrier for holes is the channel's valence edge less the insulator's, and that for electrons is the insulator's conduction edge less the channel's. By our own rule, the glass's valence edge passes over one filled level for every 20 anions, which in oxides usually puts it 0.2 to 0.7 eV under the highest, and with nitrogen can put it further. Its conduction edge passes over up to as many empty levels that are spread over fewer than ten atoms.", "run_times": ["r²SCAN and HSE06 on the channel's crystal (8 atoms): 8 s on 16 vCPUs (Intel Xeon).", "melt, quench and vibrations of the glass with PET-MAD, 6 runs (99 atoms): 1,443 to 1,589 s each on 4 vCPUs (AMD EPYC).", "r²SCAN relaxation of the glass in the DFT code, 6 runs (99 atoms): 167 to 569 s each on 16 vCPUs (AMD EPYC, Intel Xeon).", "levels of the glass in the DFT code, once with HSE06 and twice with dielectric-dependent PBE0, 6 runs (99 atoms): 236 to 443 s each on 16 vCPUs (AMD EPYC, Intel Xeon).", "melt and quench of the insulator on the channel with PET-MAD, 10 runs (279 atoms): 1,014 to 1,461 s each on 16 vCPUs (AMD EPYC).", "r²SCAN relaxation of the stack in the DFT code, 10 runs (375 atoms): 269 to 430 s each on 16 vCPUs (AMD EPYC, Intel Xeon)."]}